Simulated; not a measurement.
{"formula": "ZrPd6Zn", "space_group": "P4/mmm", "property": "optical response and colour of a metal", "method": {"name": "r²SCAN", "program": "dft", "known_error": "In our tests on 21 metals, its reflectance near 633 nm missed the measured one by 4 percentage points in the median, but by 19 to 28 in copper, TiN and AuAl₂, and in an earlier test by 38 in VN."}, "notes": ["The spectrum is that of independent particles, without local fields or spin–orbit coupling. The free electrons' damping isn't calculated, but taken as 0.1 eV. The transitions between bands are smeared by 0.1 eV, and their lifetimes, which would smooth peaks and dips, are left out.", "A reflectance is a flat surface's at normal incidence, and the colour is that of its mirror reflection in daylight. They and ε are means over polarisations. The film is free-standing and has that mean ε, and the sunlight is AM1.5G. The sphere is far smaller than the wavelength, and a value for a range is a mean over photon energy.", "The lowest plasmon is taken as the first energy at which ε₁ rises through zero with an ε₂ under 2, or under 5 if that zero is sharp. The strongest peak of energy loss can lie far higher. Over 8 eV ε₁ often grazes zero, so the plasmon can be many eV wide, and another zero could have counted. Its energy hasn't been tested against measurement."], "structure": {"cell": {"a": 3.963, "c": 7.79}, "sites": [["Zr", "1a", 0, 0, 0], ["Pd", "1c", 0.5, 0.5, 0], ["Pd", "1d", 0.5, 0.5, 0.5], ["Pd", "4i", 0, 0.5, 0.2556], ["Zn", "1b", 0, 0, 0.5]], "relaxed_in": "r²SCAN", "starting_structure": "a guess, made by putting other elements into a known structure and scaling its cell"}, "values": {"unscreened_plasma_energy_of_free_electrons_eV": 4.19, "least_unscreened_plasma_energy_over_polarisations_eV": 3.46, "polarisation_of_plasmon_and_onset": "across c", "lowest_plasmon_eV": 9.42, "interband_onset_eV": null, "reflectance_percent": {"450 nm": 66, "550 nm": 61, "633 nm": 57, "650 nm": 56}, "permittivity_at_633_nm": {"ε1": 17, "ε2": 33}, "interband_ε2": {"0.5 eV": 49, "0.75 eV": 23, "1 eV": 17, "1.25 eV": 20, "1.5 eV": 20, "2 eV": 34, "3 eV": 16, "5 eV": 7.4}, "colour_CIELAB": {"L*": 82, "a*": -2, "b*": -4, "C*": 4}, "sunlight_absorbed_by_an_opaque_piece_percent": 42, "daylight_through_a_10_nm_film_percent": 11, "width_of_hyperbolic_range_eV": 0.0, "absorption_of_a_small_sphere_in_water_um2_per_um3": {"400 to 700 nm": 9.3, "700 to 1350 nm": 4.8}, "mean_interband_ε2_from_800_to_2500_nm": 24}, "ground_state": {"method": "r²SCAN", "program": "dft", "energy_above_hull_meV_per_atom": 9, "magnetic_order": "none"}, "notes_on_the_results": {"notes": ["The free electrons' plasma energy is 4.19 eV (4.5 across c and 3.5 along c). The plasmon is given for light polarised across c, where the crystal conducts best. That polarisation's ε₁ first rises through zero at 1.09 eV, but with an ε₂ of 14 that is too damped to count as a plasmon. The lowest zero that is sharp, or has little loss, is the plasmon at 9.42 eV.", "Up to 8 eV, the mean ε₂ of the transitions between bands has a local peak of 37 at 2.2 eV. For light polarised across c, the ε₂ of the transitions between bands is already over 1 at 0.3 eV, the lowest energy that is looked at, so no onset is given. A clear window, in which it stays under 1 just above the plasmon, is looked for only where the plasmon lies under 5 eV.", "Between 0.5 and 5 eV, a small sphere of it in water absorbs with its most prominent peak at 1.08 eV, where its cross-section for each volume is 6.2 μm² per μm³ and ε is −0.40 + 14i for the polarisation that absorbs most. By 5 eV that cross-section has risen further, to 72. The sphere's plasmon needs ε₁ near −3.5 and a small ε₂.", "From 0.77 eV to 1.08 eV, ε₁ is negative for one polarisation and positive for another. But to count as hyperbolic it has to be larger in size than ε₂ in both, and no such range is 0.05 eV wide. Within that stretch it comes nearest at 0.96 eV, where ε is −8.4 + 19i across c and 11 + 24i along c."]}, "run_times": {"this_property": ["r²SCAN single point with independent-particle optics (8 atoms, 486 k-points, 140 bands, k·p interpolation between the k-points): 82 s on 4 vCPUs (AMD EPYC)."]}}